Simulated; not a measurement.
{"formula": "Ti2FePd", "space_group": "P4/mmm", "property": "orbital make-up of the electronic states", "method": {"name": "r²SCAN, with Löwdin's projections of the states", "program": "our DFT code", "known_error": "In our tests on 61 crystals, our DFT code and VASP agreed within 0.05 eV on a centre and 1 point on a share nine times in ten, but another choice of orbitals often changes a share by 10 to 60% of itself, and typically moves a centre by 0.1 eV, or by 0.3 for an early metal's d and 0.7 for a metal's p."}, "notes": ["Our DFT code projects the states on free atoms' orbitals, made orthogonal by Löwdin's method, and our own script averages over energy, so counts and shares are approximate.", "A shell's centre is the mean energy of the middle 80% of its filled states, over all its element's atoms, and its marks are the means around their 10% and 90% points. Its count includes its share of the bonds, so a formally empty shell has one too.", "Energies are from the Fermi level, and states are counted down to −12 eV, or −17 for Ti 3d. A shell may have gaps between its marks, so its centre is a mean and needn't be a level. Weight in a distant band can pull a mark far out, and the centre too.", "Densities of states are of both spins, and are converged to about 5%, except beside narrow peaks and in dips. Those at the Fermi level are averaged over about 0.1 eV, so beside a steep edge they take in its tail.", "The rest of the states lies in shells that aren't named, such as most elements' outer s, or in no orbital, as between the atoms. Most metals' empty p shells aren't projected on, so their neighbours' counts and shares take in part of that weight.", "The remaining notes are on the crystal's structure and ground state.", "r²SCAN can give a metal moments that are too large, or that the real one lacks, and can choose the wrong order."], "caution": "The crystal's structure or ground state is in some doubt; see the notes after the results.", "structure": {"cell": {"a": 3.027, "c": 6.366}, "sites": [["Ti", "2g", 0, 0, 0.2278], ["Fe", "1c", 0.5, 0.5, 0], ["Pd", "1d", 0.5, 0.5, 0.5]], "relaxed_in": "r²SCAN", "starting_structure": "a calculated one from the Alexandria database"}, "values": {"filled_shells": {"Ti 3d": {"electrons_per_atom": 2.9, "centre_eV": -2.16, "lower_mark_eV": -4.5, "upper_mark_eV": -0.4}, "Fe 3d": {"electrons_per_atom": 6.9, "centre_eV": -2.25, "lower_mark_eV": -3.7, "upper_mark_eV": -0.8}, "Pd 4d": {"electrons_per_atom": 9.2, "centre_eV": -3.99, "lower_mark_eV": -5.0, "upper_mark_eV": -2.4}}, "states_at_the_fermi_level_per_eV_per_atom": 0.64, "mean_states_per_eV_per_atom_in_ranges_from_the_fermi_level": {"−1.5 to 0 eV": 0.81, "−0.3 to 0 eV": 0.69, "0 to 0.3 eV": 0.73, "0 to 1.5 eV": 1.19}, "shares_at_the_fermi_level_percent": {"Ti 3d": 57, "Fe 3d": 14, "Pd 4d": 10, "the rest": 20}, "states_at_the_fermi_level_per_eV_per_atom_of_its_element": {"Ti 3d": 0.74, "Fe 3d": 0.35, "Pd 4d": 0.24}}, "ground_state": {"method": "r²SCAN", "program": "our DFT code", "energy_above_hull_meV_per_atom": 0, "magnetic_order": "antiferromagnetic"}, "notes_on_the_results": {"notes": ["Within 1.5 eV of the Fermi level the density of states, per eV and atom and averaged over about 0.1 eV, is highest (1.72) at +0.85 eV. Within 1.5 eV of the Fermi level it is lowest (0.64) at the Fermi level.", "The remaining notes are on the crystal's structure and ground state.", "Against the structure on which the magnetic orders were first compared, the lowest one's relaxation strains the crystal by up to 2.7%."]}, "run_times": {"this_property": ["Our DFT code, r²SCAN single point with density of states (8 atoms, 432 k-points, 2,904-point k-mesh for the density of states, spin-polarised): 23 s on 16 vCPUs (AMD EPYC)."]}}